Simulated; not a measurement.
{"material": "amorphous SiO₂/largely crystalline HfO₂ with an oxide layer of Hg, at 10.9×10¹⁴ cations/cm²", "family": "thinner and thicker dipole layers between amorphous silica and largely crystalline hafnia", "design": {"dopant": "Hg", "codopant": null, "share": 50, "cations": 12}, "added_cations_1e14_per_cm2": {"Hg": 10.88}, "method": "Learned potentials made this structure. NEP89 quenched the two films, and PET-MAD relaxed them, and then, with every mass set to 25 u, melted the middle of the stack at 5000 K, held it at 3200 K for 4.5 ps, cooled it to 1400 K in 9 ps and then to 100 K, and relaxed it. r²SCAN at 500 eV (PAW, Γ point, dipole correction) then relaxed it for up to 12 steps, towards 0.12 eV/Å. Atoms tagged 0 stayed where the potentials put them, and those tagged 2 moved as one body. The undoped stacks' and crystalline oxides' values were calculated beforehand in the DFT code, with the same PAW files. A threshold shift is the vacuum step of a blank, which is the same stack with a layer of HfO₂, less this stack's. The blank's layer has as many cations as this one. What HSE06 adds to the blank is taken from a blank with eight. No cell was tested for whether bonds still join the silica to the hafnia.", "check_against_measurements": "At this dose the method failed its check. With La, Al and Y, mean shifts from the blank were 0.37 V off, where predicting no shift gives 0.29, though the three came out in the measured order. From the stack with no layer, which wasn't the check's zero, they were 0.20 V off. The measured values were interpolated or scaled from other doses, and the other elements and quantities are unchecked at this one. No measured shift was compared for Hg.", "limits": "There is no silicon channel, gate metal or fixed charge, and the layer was put at the interface by hand. The potentials have no explicit long-range electrostatics. PET-MAD's energies favour large dipoles more than r²SCAN's do, so it probably exaggerates differences between layers. The slab's free faces can set its gap. The melt's height is fixed by an assumed volume for each oxide, which the added thickness mostly repeats.", "note": "This is one small glass. Its step scatters from glass to glass by 0.6 to 1.2 V, depending on the layer, so only the mean of many is a prediction. A state's shares are as the DFT code divides it among the atoms, and another division would give other shares.", "zero_of_the_shifts": "The blank only adds HfO₂ to HfO₂, which should shift nothing, yet its vacuum step lies 0.41 ± 0.05 V from that of the stack with no layer, for an unknown cause. So the zero of these shifts is unsure by about that much, and those from the blank were mostly more negative than the measured ones.", "r2SCAN": {"vacuum_step_hafnia_less_silica_eV": -0.828, "slab_gap_eV": 2.069, "highest_filled_state_shares": {"O": 0.87, "Si": 0.0, "Hf": 0.04, "Hg": 0.1}, "lowest_empty_state_shares": {"O": 0.52, "Si": 0.01, "Hf": 0.04, "Hg": 0.43}, "threshold_shift_V": -1.119, "largest_force_left_eV_per_angstrom": 0.437, "dopants": {"Hg": {"effective_coordination_number": 2.46, "oxygen_bond_angstrom": 2.079, "share_of_its_oxygens_on_Si": 0.2, "share_of_its_oxygens_on_Hf": 0.72}}, "Si_O_Si_bridges": 45, "oxygens_on_one_Si": 6, "O_O_bonds": 0}, "structure_from_the_learned_potentials": {"cell_angstrom": [10.5, 10.5, 30.0], "elements": "O O O O O Si O Si O O O O Si O Si O Si O Si O O O O Si O Si Si Si O Si O O O Si O Si Si O Si Si O O Si O O Si O Si O O O O O O O Si Si O O O O Si O O O O O O Si O O Si O O O O Hf O Hf Hf Hf Hf O O O O O O O Hf O O O O O O Hf O Hf Hf O O O O O O Hf O O O O Hf O Hf O O O Hf O Hf O O O O Hf O O O O O Hf Hf Hf O O Hf Hf O O Hf O Hf Hf Hf Hg Hg O Hg O O O Hg Hg O Hg O Hg O O O Hg O Hg O O Hg Hg Hg", "tags": "111010001010100110011111111010010001111111010010001100111010000001000010112111222221212221211121221211112122112121212222221122122212111112112112111111111111111111111111", "positions_angstrom": [[1.138, 2.106, 9.758], [2.831, 7.748, 9.764], [7.281, 4.478, 15.02], [7.817, 4.798, 7.828], [10.284, 4.294, 12.362], [1.522, 1.25, 6.078], [5.402, 3.393, 7.572], [4.64, 0.647, 6.209], [6.11, 6.593, 13.724], [2.52, 8.545, 5.258], [4.021, 4.524, 9.621], [1.077, 5.396, 6.558], [5.351, 0.534, 9.361], [9.558, 6.74, 7.79], [8.636, 4.002, 6.672], [9.194, 1.331, 9.112], [2.651, 7.387, 11.328], [3.071, 0.876, 5.964], [10.462, 2.067, 8.431], [4.799, 5.174, 11.98], [2.346, 5.783, 11.338], [7.468, 7.047, 9.078], [1.649, 10.02, 14.006], [8.954, 4.531, 11.459], [7.504, 9.606, 13.228], [3.511, 4.626, 11.154], [5.291, 6.69, 12.328], [1.106, 8.886, 5.975], [7.802, 5.125, 12.432], [4.436, 5.568, 5.576], [0.708, 10.421, 5.515], [8.332, 3.28, 10.662], [4.964, 9.688, 5.575], [10.241, 6.297, 6.37], [1.336, 2.779, 5.472], [6.923, 8.225, 10.061], [2.387, 1.016, 10.138], [5.875, 9.463, 9.607], [1.164, 9.772, 12.51], [8.479, 9.92, 11.998], [2.958, 3.205, 11.634], [9.33, 5.465, 10.153], [2.011, 4.146, 6.104], [2.712, 1.819, 17.324], [1.316, 8.785, 7.602], [4.153, 4.334, 8.056], [10.04, 9.806, 12.481], [5.995, 3.208, 6.047], [0.04, 7.7, 5.592], [4.352, 5.691, 7.197], [9.256, 7.479, 17.46], [8.224, 8.982, 10.696], [7.597, 3.036, 5.942], [9.241, 5.176, 5.703], [2.49, 10.224, 9.16], [8.087, 1.758, 10.237], [7.472, 5.687, 13.941], [9.753, 3.099, 7.413], [9.598, 3.269, 17.069], [5.626, 4.54, 5.182], [3.855, 8.33, 7.497], [4.02, 8.399, 5.867], [4.667, 7.1, 5.131], [5.421, 1.825, 5.443], [1.115, 1.322, 7.623], [1.462, 8.265, 11.954], [2.792, 3.655, 7.458], [5.012, 0.698, 7.793], [2.661, 8.774, 8.519], [3.067, 4.83, 5.062], [1.863, 0.428, 11.588], [8.626, 5.834, 8.758], [6.044, 3.342, 19.899], [1.759, 6.333, 17.464], [2.306, 1.925, 24.936], [9.931, 9.625, 16.355], [3.887, 9.384, 20.805], [9.392, 8.289, 20.974], [7.556, 8.323, 24.509], [2.305, 5.736, 23.414], [0.556, 8.324, 24.512], [0.556, 3.072, 24.511], [7.556, 6.85, 23.121], [9.067, 3.13, 20.687], [0.555, 9.574, 22.927], [0.669, 8.116, 19.03], [0.557, 1.601, 23.122], [5.807, 7.178, 24.935], [0.556, 4.324, 22.929], [2.278, 6.611, 19.567], [9.304, 9.617, 24.882], [7.841, 0.619, 16.126], [2.3, 5.329, 21.258], [4.034, 7.826, 19.439], [9.305, 1.925, 24.935], [7.922, 5.407, 18.96], [4.057, 8.323, 24.512], [7.555, 1.6, 23.121], [2.31, 1.419, 19.326], [5.805, 5.736, 23.413], [3.98, 0.043, 19.135], [1.064, 2.982, 19.523], [5.827, 5.491, 21.325], [6.556, 8.723, 16.522], [2.306, 7.176, 24.938], [9.37, 0.277, 21.316], [5.805, 0.487, 23.411], [9.306, 7.176, 24.937], [5.827, 10.231, 21.198], [7.587, 8.29, 19.254], [4.054, 4.322, 22.93], [0.581, 9.467, 20.749], [7.555, 9.574, 22.925], [9.274, 6.956, 19.465], [4.054, 9.573, 22.928], [1.17, 7.163, 14.98], [2.303, 9.618, 24.886], [2.305, 0.488, 23.412], [0.556, 6.851, 23.122], [9.306, 0.488, 23.41], [5.806, 1.927, 24.936], [5.805, 4.368, 24.888], [3.636, 5.191, 19.063], [7.861, 0.263, 18.972], [7.556, 3.072, 24.512], [4.056, 1.6, 23.122], [0.38, 5.632, 19.491], [4.055, 6.849, 23.125], [7.554, 4.323, 22.928], [2.303, 4.367, 24.888], [7.517, 4.427, 20.733], [9.306, 5.737, 23.412], [7.795, 9.658, 20.777], [2.319, 0.217, 21.228], [9.179, 5.632, 21.291], [2.378, 0.481, 15.604], [4.197, 4.327, 20.711], [9.305, 4.366, 24.885], [2.254, 9.377, 16.749], [0.294, 4.188, 20.853], [5.806, 9.618, 24.885], [0.752, 8.106, 16.908], [8.163, 9.337, 17.479], [4.056, 3.072, 24.513], [6.005, 0.749, 15.358], [5.566, 1.43, 19.318], [2.22, 8.155, 21.039], [7.571, 4.977, 16.961], [4.105, 0.885, 14.872], [3.916, 7.591, 12.35], [8.735, 6.563, 14.448], [0.574, 4.626, 17.201], [3.647, 3.547, 16.758], [8.304, 0.966, 11.605], [8.789, 8.71, 14.642], [3.516, 2.524, 20.479], [9.416, 1.867, 18.778], [4.066, 1.202, 10.18], [1.069, 2.087, 14.979], [4.573, 5.124, 15.944], [3.048, 6.277, 15.31], [0.657, 0.257, 19.198], [5.215, 8.096, 17.86], [6.168, 7.385, 11.202], [6.607, 1.508, 9.681], [0.352, 5.812, 13.628], [1.846, 2.721, 13.209], [9.56, 1.581, 15.406]]}, "structure_after_r2SCAN": {"cell_angstrom": [10.5, 10.5, 30.0], "elements": "O O O O O Si O Si O O O O Si O Si O Si O Si O O O O Si O Si Si Si O Si O O O Si O Si Si O Si Si O O Si O O Si O Si O O O O O O O Si Si O O O O Si O O O O O O Si O O Si O O O O Hf O Hf Hf Hf Hf O O O O O O O Hf O O O O O O Hf O Hf Hf O O O O O O Hf O O O O Hf O Hf O O O Hf O Hf O O O O Hf O O O O O Hf Hf Hf O O Hf Hf O O Hf O Hf Hf Hf Hg Hg O Hg O O O Hg Hg O Hg O Hg O O O Hg O Hg O O Hg Hg Hg", "tags": "111010001010100110011111111010010001111111010010001100111010000001000010112111222221212221211121221211112122112121212222221122122212111112112112111111111111111111111111", "positions_angstrom": [[1.122, 2.112, 9.754], [2.863, 7.718, 9.732], [7.092, 4.079, 14.896], [7.817, 4.798, 7.828], [10.223, 4.17, 12.3], [1.522, 1.25, 6.078], [5.402, 3.393, 7.572], [4.64, 0.647, 6.209], [6.073, 6.405, 13.712], [2.52, 8.545, 5.258], [4.0, 4.474, 9.621], [1.077, 5.396, 6.558], [5.326, 0.498, 9.363], [9.558, 6.74, 7.79], [8.636, 4.002, 6.672], [9.198, 1.266, 9.053], [2.637, 7.331, 11.282], [3.071, 0.876, 5.964], [10.462, 2.067, 8.431], [4.751, 5.091, 11.966], [2.31, 5.731, 11.286], [7.474, 7.056, 9.111], [1.715, 9.859, 13.917], [8.91, 4.453, 11.393], [7.55, 9.84, 13.328], [3.458, 4.56, 11.142], [5.252, 6.594, 12.322], [1.106, 8.886, 5.975], [7.732, 4.958, 12.38], [4.436, 5.568, 5.576], [0.708, 10.421, 5.515], [8.323, 3.265, 10.488], [4.964, 9.688, 5.575], [10.241, 6.297, 6.37], [1.336, 2.779, 5.472], [6.888, 8.208, 10.106], [2.37, 1.012, 10.13], [5.81, 9.416, 9.641], [1.162, 9.7, 12.449], [8.51, 9.983, 12.03], [2.886, 3.159, 11.649], [9.312, 5.476, 10.168], [2.011, 4.146, 6.104], [2.761, 1.6, 17.218], [1.316, 8.785, 7.602], [4.153, 4.334, 8.056], [10.057, 9.797, 12.433], [5.995, 3.208, 6.047], [0.04, 7.7, 5.592], [4.352, 5.691, 7.197], [9.231, 7.16, 17.296], [8.137, 9.0, 10.793], [7.597, 3.036, 5.942], [9.241, 5.176, 5.703], [2.488, 10.219, 9.154], [8.099, 1.716, 10.172], [7.34, 5.345, 13.923], [9.753, 3.099, 7.413], [9.547, 2.979, 16.892], [5.626, 4.54, 5.182], [3.855, 8.33, 7.497], [4.02, 8.399, 5.867], [4.667, 7.1, 5.131], [5.421, 1.825, 5.443], [1.115, 1.322, 7.623], [1.424, 8.211, 11.841], [2.792, 3.655, 7.458], [5.012, 0.698, 7.793], [2.661, 8.774, 8.519], [3.067, 4.83, 5.062], [1.848, 0.396, 11.559], [8.626, 5.834, 8.758], [6.051, 2.978, 19.705], [1.678, 6.052, 17.255], [2.296, 1.525, 24.768], [9.817, 9.28, 16.131], [3.873, 9.035, 20.625], [9.376, 7.935, 20.798], [7.545, 7.922, 24.341], [2.294, 5.336, 23.246], [0.545, 7.923, 24.344], [0.545, 2.672, 24.343], [7.546, 6.449, 22.953], [9.074, 2.772, 20.512], [0.544, 9.174, 22.759], [0.633, 7.809, 18.856], [0.546, 1.201, 22.954], [5.796, 6.777, 24.767], [0.546, 3.924, 22.761], [2.248, 6.285, 19.381], [9.293, 9.216, 24.715], [7.803, 0.388, 16.109], [2.29, 4.977, 21.076], [4.014, 7.485, 19.241], [9.294, 1.525, 24.767], [7.916, 5.032, 18.792], [4.046, 7.922, 24.345], [7.544, 1.2, 22.953], [2.305, 1.095, 19.192], [5.794, 5.336, 23.245], [3.967, -0.304, 18.949], [1.072, 2.656, 19.367], [5.821, 5.111, 21.154], [6.531, 8.42, 16.309], [2.295, 6.776, 24.77], [9.359, -0.094, 21.15], [5.794, 0.087, 23.243], [9.295, 6.775, 24.769], [5.808, 9.876, 21.025], [7.537, 7.933, 19.083], [4.043, 3.922, 22.762], [0.553, 9.129, 20.571], [7.544, 9.173, 22.758], [9.244, 6.613, 19.287], [4.043, 9.172, 22.76], [1.209, 6.996, 14.777], [2.292, 9.217, 24.718], [2.294, 0.087, 23.244], [0.545, 6.45, 22.954], [9.295, 0.087, 23.242], [5.795, 1.526, 24.768], [5.794, 3.968, 24.72], [3.601, 4.843, 18.878], [7.891, -0.097, 18.821], [7.545, 2.672, 24.344], [4.045, 1.2, 22.955], [0.365, 5.301, 19.313], [4.044, 6.449, 22.957], [7.543, 3.923, 22.76], [2.292, 3.967, 24.72], [7.513, 4.043, 20.576], [9.295, 5.336, 23.245], [7.776, 9.297, 20.606], [2.314, -0.139, 21.044], [9.155, 5.273, 21.113], [2.403, 0.286, 15.556], [4.177, 3.988, 20.545], [9.294, 3.965, 24.717], [2.206, 9.155, 16.629], [0.284, 3.857, 20.681], [5.795, 9.218, 24.717], [0.671, 7.891, 16.739], [8.143, 9.016, 17.295], [4.045, 2.672, 24.345], [5.981, 0.587, 15.359], [5.553, 1.075, 19.122], [2.2, 7.804, 20.854], [7.5, 4.549, 16.847], [4.114, 0.707, 14.786], [3.892, 7.513, 12.323], [8.589, 6.171, 14.597], [0.493, 4.358, 17.028], [3.645, 3.395, 16.733], [8.377, 1.018, 11.579], [8.15, 8.149, 14.296], [3.538, 2.183, 20.321], [9.39, 1.541, 18.599], [4.048, 1.202, 10.169], [1.04, 1.834, 14.927], [4.562, 4.993, 15.903], [3.044, 6.084, 15.21], [0.639, -0.05, 19.036], [5.211, 7.75, 17.672], [6.184, 7.329, 11.263], [6.609, 1.425, 9.685], [0.356, 5.642, 13.542], [1.847, 2.561, 13.232], [9.556, 1.188, 15.301]]}, "run_times": ["melt and quench of 2 cells with the learned potential PET-MAD, 64 runs (168 atoms): 2,185 to 7,542 s each on 4 vCPUs (AMD EPYC, Intel Xeon).", "r²SCAN relaxation, 117 runs (168 atoms): 182 to 1,627 s each on 16 vCPUs (AMD EPYC, Intel Xeon).", "HSE06 single point, 3 runs (168 atoms): 560 to 1,955 s each on 16 vCPUs (AMD EPYC, Intel Xeon)."]}